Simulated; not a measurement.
{"material": "amorphous SiO₂/largely crystalline HfO₂ with an oxide layer of 75% Lu and 25% V", "family": "dipole layers between amorphous silica and largely crystalline hafnia", "design": {"dopant": "Lu", "codopant": "V", "share": 25}, "added_cations_1e14_per_cm2": {"Lu": 5.44, "V": 1.81}, "method": "Learned potentials made this structure. NEP89 quenched the two films, and PET-MAD relaxed them, and then, with every mass set to 25 u, melted the middle of the stack at 5000 K, held it at 3200 K for 4.5 ps, cooled it to 1400 K in 9 ps and then to 100 K, and relaxed it. r²SCAN at 500 eV (PAW, Γ point, dipole correction) then relaxed it for up to 12 steps, towards 0.12 eV/Å. Atoms tagged 0 stayed where the potentials put them, and those tagged 2 moved as one body. The undoped stacks' and crystalline oxides' values were calculated beforehand in the DFT code, with the same PAW files. A threshold shift is the vacuum step of a blank, which is the same stack with a layer of HfO₂, less this stack's.", "check_against_measurements": "This method missed its check: for six elements, differences between mean shifts were 0.32 V off, where 0.25 was allowed and predicting no change gives 0.44. That supports a large change's direction, and not its size. The other quantities are unchecked. No measured shift was compared for Lu. No measured shift was compared for V.", "limits": "There is no silicon channel, gate metal or fixed charge, and the layer was put at the interface by hand. The potentials have no explicit long-range electrostatics. PET-MAD's energies favour large dipoles more than r²SCAN's do, so it probably exaggerates differences between layers. The slab's free faces can set its gap. The melt's height is fixed by an assumed volume for each oxide, which the added thickness mostly repeats.", "note": "This is one small glass. Its step scatters from glass to glass by 0.6 to 1.2 V, depending on the layer, so only the mean of many is a prediction. A state's shares are as the DFT code divides it among the atoms, and another division would give other shares.", "zero_of_the_shifts": "The blank only adds HfO₂ to HfO₂, which should shift nothing, yet its vacuum step lies 0.26 ± 0.05 V from that of the stack with no layer, for an unknown cause. So the zero of these shifts is unsure by about that much, and those from the blank were mostly more negative than the measured ones. This layer's mean shift is negative from the blank and positive from the stack with no layer, so the calculation doesn't show which way it moves a threshold.", "threshold_shift_of_all_cells_V": {"mean": -0.107, "standard_error": 0.081, "cells": 127, "mean_from_the_stack_with_no_layer": 0.166}, "r2SCAN": {"vacuum_step_hafnia_less_silica_eV": -2.057, "slab_gap_eV": 1.783, "highest_filled_state_shares": {"O": 0.87, "Si": 0.02, "Hf": 0.0, "V": 0.0, "Lu": 0.1}, "lowest_empty_state_shares": {"O": 0.21, "Si": 0.0, "Hf": 0.03, "V": 0.75, "Lu": 0.0}, "threshold_shift_V": 0.705, "largest_force_left_eV_per_angstrom": 0.747, "dopants": {"Lu": {"effective_coordination_number": 5.23, "oxygen_bond_angstrom": 2.209, "share_of_its_oxygens_on_Si": 0.43, "share_of_its_oxygens_on_Hf": 0.52}, "V": {"effective_coordination_number": 3.77, "oxygen_bond_angstrom": 1.721, "share_of_its_oxygens_on_Si": 0.11, "share_of_its_oxygens_on_Hf": 0.67}}, "Si_O_Si_bridges": 42, "oxygens_on_one_Si": 12, "O_O_bonds": 0}, "structure_from_the_learned_potentials": {"cell_angstrom": [10.5, 10.5, 29.0], "elements": "O O O O Si O O Si O Si O Si O O O O O Si Si O O Si Si Si O Si O O O Si O O O Si Si O O O Si O Si O O Si O Si O O Si O O O O O Si O O O O O O Si O Si Si O O O Si O O Si O O Hf O O O O O Hf O Hf Hf O O O Hf Hf O Hf Hf O O Hf Hf O O O O O O O O O Hf O O Hf Hf O O O O O O O Hf O O O Hf Hf Hf O Hf Hf O O O Hf O O O Hf O O O Hf O Hf O Hf O O O V O O Lu O Lu O O Lu O O O O O O O Lu Lu Lu V", "tags": "1110101011001110101010100111111101010000011100000000000110011100111100011122121222121121222221111111221212212122121121211121112222122112211121221111111111111111111111", "positions_angstrom": [[2.934, 5.445, 11.522], [7.801, 8.316, 9.669], [8.339, 4.401, 11.237], [5.884, 2.443, 5.519], [0.328, 0.046, 10.78], [0.564, 1.267, 5.434], [0.901, 5.349, 15.826], [8.22, 1.629, 8.319], [8.923, 6.036, 9.305], [4.061, 5.19, 10.337], [4.979, 0.571, 7.284], [3.121, 4.092, 7.702], [7.189, 2.338, 12.314], [0.664, 9.436, 9.643], [2.002, 1.106, 18.629], [8.508, 2.124, 5.28], [9.694, 2.237, 12.266], [9.2, 8.319, 5.896], [1.643, 8.355, 9.028], [8.0, 7.351, 5.29], [4.05, 1.949, 12.028], [5.835, 0.018, 8.538], [8.338, 8.595, 11.165], [1.862, 1.843, 8.796], [3.276, 1.653, 5.65], [4.465, 7.832, 9.046], [8.404, 2.086, 9.859], [3.181, 4.988, 9.013], [0.239, 5.255, 11.247], [1.492, 6.282, 11.317], [7.438, 6.691, 16.794], [1.393, 6.986, 9.865], [7.012, 6.582, 7.567], [9.218, 5.692, 10.869], [3.934, 6.487, 6.189], [3.172, 8.704, 9.461], [9.583, 1.3, 7.516], [5.411, 6.386, 5.494], [4.66, 1.943, 6.469], [0.157, 7.94, 5.247], [6.974, 6.236, 5.966], [1.197, 10.481, 12.146], [3.162, 2.056, 9.666], [0.675, 3.707, 15.662], [1.915, 0.639, 7.705], [9.534, 1.0, 5.912], [1.792, 3.168, 7.834], [2.84, 7.321, 5.33], [8.152, 7.243, 8.528], [7.395, 0.229, 8.131], [2.162, 9.77, 5.444], [4.149, 7.168, 7.63], [7.429, 4.682, 5.648], [3.195, 5.057, 6.414], [1.643, 8.293, 5.827], [5.514, 1.079, 9.816], [9.322, 9.898, 11.223], [9.048, 9.944, 5.645], [7.467, 2.858, 7.561], [8.971, 7.149, 11.659], [4.853, 6.619, 10.096], [8.458, 2.752, 11.371], [4.41, 3.12, 7.558], [1.981, 0.748, 6.059], [4.514, 2.201, 10.5], [0.71, 1.429, 9.919], [5.575, 8.981, 8.862], [4.948, 3.828, 10.516], [7.337, 3.072, 5.953], [9.196, 7.953, 7.499], [1.437, 8.235, 7.424], [0.698, 2.125, 18.516], [6.391, 3.162, 15.132], [7.632, 8.568, 20.163], [2.302, 0.434, 23.325], [0.549, 6.832, 23.749], [5.953, 2.822, 18.094], [2.305, 9.68, 21.741], [7.537, 3.366, 20.116], [5.802, 9.688, 21.737], [9.301, 0.435, 23.323], [5.802, 7.161, 21.938], [9.225, 4.952, 19.61], [5.802, 0.438, 23.322], [3.648, 3.162, 16.78], [8.156, 0.985, 16.477], [5.802, 1.911, 21.932], [5.764, 4.424, 19.582], [7.553, 8.274, 22.221], [7.552, 4.392, 23.694], [5.801, 5.687, 23.326], [0.553, 3.02, 22.223], [4.053, 4.391, 23.698], [9.86, 1.185, 18.731], [5.134, 4.272, 16.169], [7.913, 2.138, 18.097], [10.186, 8.35, 15.772], [2.574, 8.516, 17.993], [0.535, 9.13, 19.915], [4.277, 0.168, 17.06], [0.552, 4.39, 23.694], [9.302, 7.156, 21.928], [8.607, 8.996, 17.88], [7.555, 6.834, 23.748], [4.762, 8.907, 14.073], [7.553, 3.024, 22.22], [2.302, 7.153, 21.935], [4.093, 5.804, 20.07], [4.051, 8.272, 22.225], [9.154, 9.881, 19.613], [7.552, 9.642, 23.696], [0.55, 9.64, 23.692], [9.489, 6.655, 18.343], [2.302, 1.903, 21.933], [3.96, 3.244, 19.878], [1.716, 0.011, 14.87], [4.05, 6.833, 23.753], [3.463, 9.81, 15.467], [9.303, 1.906, 21.934], [0.584, 5.682, 20.024], [5.859, 8.207, 18.263], [2.268, 4.786, 19.671], [4.051, 3.024, 22.223], [4.116, 7.061, 18.521], [4.271, 0.432, 19.714], [2.466, 9.769, 19.553], [2.301, 5.684, 23.326], [5.801, 4.439, 21.739], [4.051, 1.583, 23.749], [4.053, 9.641, 23.698], [4.065, 1.83, 18.152], [7.551, 1.585, 23.747], [9.299, 9.684, 21.738], [7.356, 5.915, 19.478], [5.863, 9.676, 19.638], [9.303, 4.433, 21.737], [0.552, 1.581, 23.752], [9.059, 3.75, 18.075], [8.629, 9.574, 15.849], [7.361, 0.549, 19.343], [9.302, 5.686, 23.32], [7.012, 8.868, 12.085], [0.553, 8.269, 22.22], [2.304, 4.432, 21.742], [4.304, 5.354, 14.827], [2.506, 5.892, 18.006], [7.81, 7.247, 18.218], [1.764, 3.393, 14.451], [3.949, 0.957, 14.429], [0.925, 7.153, 17.068], [5.288, 5.455, 17.836], [2.195, 1.55, 13.392], [9.483, 10.389, 14.271], [0.948, 2.934, 17.138], [0.669, 8.97, 13.917], [6.719, 0.318, 14.072], [4.037, 8.458, 20.121], [9.732, 3.252, 15.187], [7.301, 8.395, 14.86], [0.797, 3.128, 19.825], [2.323, 7.874, 15.255], [1.425, 7.14, 12.69], [5.532, 2.066, 13.593], [8.636, 1.883, 14.153], [2.404, 5.88, 14.327], [6.388, 9.208, 13.709]]}, "structure_after_r2SCAN": {"cell_angstrom": [10.5, 10.5, 29.0], "elements": "O O O O Si O O Si O Si O Si O O O O O Si Si O O Si Si Si O Si O O O Si O O O Si Si O O O Si O Si O O Si O Si O O Si O O O O O Si O O O O O O Si O Si Si O O O Si O O Si O O Hf O O O O O Hf O Hf Hf O O O Hf Hf O Hf Hf O O Hf Hf O O O O O O O O O Hf O O Hf Hf O O O O O O O Hf O O O Hf Hf Hf O Hf Hf O O O Hf O O O Hf O O O Hf O Hf O Hf O O O V O O Lu O Lu O O Lu O O O O O O O Lu Lu Lu V", "tags": "1110101011001110101010100111111101010000011100000000000110011100111100011122121222121121222221111111221212212122121121211121112222122112211121221111111111111111111111", "positions_angstrom": [[2.984, 5.352, 11.468], [7.851, 8.344, 9.643], [8.33, 4.38, 11.262], [5.884, 2.443, 5.519], [0.385, 0.029, 10.743], [0.564, 1.267, 5.434], [1.354, 5.2, 15.532], [8.22, 1.629, 8.319], [8.889, 6.0, 9.283], [4.137, 5.167, 10.281], [4.979, 0.571, 7.284], [3.121, 4.092, 7.702], [7.297, 2.089, 12.184], [0.673, 9.382, 9.632], [2.657, 0.902, 18.18], [8.508, 2.124, 5.28], [9.825, 2.306, 12.142], [9.2, 8.319, 5.896], [1.67, 8.328, 9.011], [8.0, 7.351, 5.29], [4.266, 2.019, 12.053], [5.835, 0.018, 8.538], [8.426, 8.581, 11.126], [1.862, 1.843, 8.796], [3.276, 1.653, 5.65], [4.482, 7.832, 9.041], [8.468, 2.112, 9.816], [3.201, 4.991, 9.001], [0.262, 5.176, 11.137], [1.518, 6.187, 11.196], [7.985, 6.324, 16.382], [1.437, 6.909, 9.763], [7.012, 6.582, 7.567], [9.227, 5.649, 10.833], [3.934, 6.487, 6.189], [3.186, 8.69, 9.477], [9.583, 1.3, 7.516], [5.411, 6.386, 5.494], [4.66, 1.943, 6.469], [0.157, 7.94, 5.247], [6.974, 6.236, 5.966], [1.393, 10.447, 12.016], [3.145, 2.058, 9.735], [1.282, 3.565, 15.465], [1.915, 0.639, 7.705], [9.534, 1.0, 5.912], [1.792, 3.168, 7.834], [2.84, 7.321, 5.33], [8.152, 7.243, 8.528], [7.395, 0.229, 8.131], [2.162, 9.77, 5.444], [4.149, 7.168, 7.63], [7.429, 4.682, 5.648], [3.195, 5.057, 6.414], [1.643, 8.293, 5.827], [5.519, 1.065, 9.801], [9.399, 9.89, 11.227], [9.048, 9.944, 5.645], [7.467, 2.858, 7.561], [9.049, 7.126, 11.597], [4.885, 6.618, 10.087], [8.514, 2.726, 11.327], [4.41, 3.12, 7.558], [1.981, 0.748, 6.059], [4.568, 2.213, 10.484], [0.698, 1.406, 9.874], [5.587, 8.978, 8.855], [5.032, 3.823, 10.41], [7.337, 3.072, 5.953], [9.196, 7.953, 7.499], [1.437, 8.235, 7.424], [1.357, 1.928, 18.184], [7.137, 3.022, 14.737], [8.238, 8.336, 19.745], [2.923, 0.212, 22.875], [1.171, 6.61, 23.299], [6.582, 2.654, 17.705], [2.927, 9.458, 21.291], [8.132, 3.194, 19.7], [6.424, 9.466, 21.287], [9.922, 0.213, 22.873], [6.424, 6.939, 21.488], [9.797, 4.834, 19.223], [6.423, 0.216, 22.872], [4.582, 2.696, 15.925], [8.629, 0.842, 16.24], [6.423, 1.689, 21.482], [6.327, 4.219, 19.144], [8.175, 8.052, 21.771], [8.174, 4.17, 23.244], [6.423, 5.465, 22.876], [1.175, 2.798, 21.773], [4.675, 4.169, 23.248], [10.533, 0.965, 18.316], [5.85, 4.17, 15.664], [8.552, 1.981, 17.833], [10.57, 8.192, 15.483], [3.272, 8.434, 17.468], [1.183, 8.897, 19.412], [4.991, -0.032, 16.646], [1.174, 4.168, 23.244], [9.924, 6.934, 21.478], [9.024, 8.814, 17.484], [8.177, 6.612, 23.298], [5.25, 8.281, 14.334], [8.174, 2.802, 21.77], [2.924, 6.931, 21.485], [4.671, 5.606, 19.64], [4.672, 8.05, 21.775], [9.775, 9.628, 19.148], [8.174, 9.42, 23.246], [1.172, 9.418, 23.242], [10.014, 6.541, 18.006], [2.924, 1.681, 21.483], [4.526, 3.046, 19.365], [2.14, -0.171, 14.846], [4.672, 6.611, 23.303], [3.844, 9.427, 15.327], [9.925, 1.684, 21.484], [1.189, 5.463, 19.585], [6.477, 7.965, 17.832], [2.86, 4.557, 19.204], [4.673, 2.802, 21.773], [4.698, 6.861, 18.08], [4.936, 0.256, 19.229], [3.117, 9.602, 19.11], [2.923, 5.462, 22.876], [6.423, 4.217, 21.289], [4.673, 1.361, 23.299], [4.675, 9.42, 23.248], [4.713, 1.642, 17.612], [8.173, 1.363, 23.297], [9.921, 9.462, 21.288], [7.873, 5.713, 19.044], [6.504, 9.487, 19.187], [9.925, 4.211, 21.287], [1.174, 1.359, 23.302], [9.794, 3.546, 17.788], [8.985, 9.457, 15.49], [8.034, 0.364, 19.046], [9.923, 5.464, 22.87], [7.064, 8.84, 11.995], [1.175, 8.047, 21.77], [2.926, 4.21, 21.292], [4.799, 5.172, 14.426], [3.059, 5.767, 17.601], [8.293, 7.014, 17.775], [2.32, 3.29, 14.221], [4.354, 0.234, 13.878], [1.406, 7.016, 16.704], [5.797, 5.223, 17.404], [2.566, 1.295, 13.294], [9.905, 10.324, 14.034], [1.798, 2.93, 16.964], [1.04, 8.866, 13.726], [7.089, -0.05, 14.235], [4.653, 8.266, 19.668], [10.395, 2.877, 15.151], [7.919, 8.054, 14.444], [1.45, 2.848, 19.53], [2.701, 7.627, 14.948], [1.534, 7.056, 12.538], [5.822, 1.714, 13.59], [9.008, 1.838, 14.072], [2.844, 5.656, 13.935], [6.697, 8.873, 13.699]]}, "run_times": ["melt and quench of 2 cells with the learned potential PET-MAD, 64 runs (166 atoms): 2,154 to 5,784 s each on 4 vCPUs (AMD EPYC, Intel Xeon).", "r²SCAN relaxation, 128 runs (166 atoms): 105 to 1,331 s each on 16 vCPUs (AMD EPYC, Intel Xeon).", "HSE06 single point, 4 runs (166 atoms): 448 to 877 s each on 16 vCPUs (AMD EPYC, Intel Xeon)."]}